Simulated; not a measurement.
{"formula": "Sc3Ag3Ge2Si", "space_group": "P-62m", "property": "electric field gradients and quadrupole couplings", "method": {"name": "r²SCAN", "program": "our DFT code", "known_error": "In our tests on 74 crystals, 83 quadrupole couplings of various elements lay typically 10% from the measured ones, and within 25% four times in five, though small ones can be far off."}, "notes": ["The gradients are for atoms at rest. Vzz is the tensor's principal value of largest size. A coupling is the size of eQVzz/h, for the isotope's tabulated quadrupole moment Q (Stone, IAEA, INDC(NDS)-0833, 2021)."], "caution": "Some of these results are doubtful; see the notes after them.", "values": {"sites": {"Sc": {"Vzz_1e21_V_per_m2": 0.85, "asymmetry": 0.75, "Vzz_axis": "at right angles to c (towards a neighbouring Si)", "isotope": "45Sc", "quadrupole_coupling_size_MHz": 4.52, "highest_NQR_line_MHz": 0.909}, "Ag": {"Vzz_1e21_V_per_m2": -0.67, "asymmetry": 0.8}, "Ge": {"Vzz_1e21_V_per_m2": -6.09, "asymmetry": 0.0, "isotope": "73Ge", "quadrupole_coupling_size_MHz": 28.9, "highest_NQR_line_MHz": 4.81}, "Si": {"Vzz_1e21_V_per_m2": 1.27, "asymmetry": 0.0}}}, "structure": {"cell": {"a": 6.852, "c": 4.002}, "sites": [["Sc", "3f", 0.4165, 0, 0], ["Ag", "3g", 0.752, 0, 0.5], ["Ge", "2d", "1/3", "2/3", 0.5], ["Si", "1a", 0, 0, 0]], "relaxed_in": "r²SCAN", "starting_structure": "a guess, made by putting other elements into another crystal's structure, and relaxing or resizing it with learned potentials"}, "ground_state": {"method": "r²SCAN", "program": "our DFT code", "energy_above_hull_meV_per_atom": 0, "magnetic_order": "none"}, "repeats": [{"of": "a calculation of field gradients", "report": ["Electric field gradients at Sc, by VASP in r²SCAN, for the crystal at rest. Vzz is the tensor's principal value of largest size, in 10²¹ V/m², and η its asymmetry. C_Q is the size of eQVzz/h, for ⁴⁵Sc, which has spin 7/2 and Q = −220 mb. Every atom is held where it was in our DFT code's calculation of the field gradients.", "Sc: Vzz = +0.88 at right angles to c (towards a neighbouring Si) and η = 0.81, so ⁴⁵Sc has C_Q = 4.70 MHz and its highest NQR line at 0.937 MHz.", "Vzz at other sites: Ag +0.61 (with η = 0.92, so of unsure sign), Ge −5.67, Si +1.21.", "In our tests in r²SCAN, gradients of under 10²¹ V/m² differed between the two codes by 0.09 × 10²¹ or more at one site in ten.", "The number of sites follows from the structure, which the repeat holds, so it isn't checked."]}], "notes_on_the_results": {"notes": ["At Ag, Ge and Si, a coarser mesh of k-points may change the gradient by up to a quarter, or by 0.04 × 10²¹ V/m² where it is small.", "Where the asymmetry is near 1, Vzz's sign and axis say little."]}, "run_times": {"this_property": ["Our DFT code, r²SCAN single point with electric field gradients (9 atoms, 2,880 k-points): 16 s on 16 vCPUs (AMD EPYC).", "Our DFT code, r²SCAN single point with electric field gradients (9 atoms, 1,600 k-points): 34 s on 4 vCPUs (AMD EPYC).", "Together these used 6.5 vCPU-minutes."]}}